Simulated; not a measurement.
{"step": "Ru(CH3)Cp(CO)2* → Ru(CH2)Cp(CO)2* + H*", "covered_by": "H*, 16 in the cell, or 10.1 a nm²", "abbreviations": {"Cp": "cyclopentadienyl, C5H5"}, "face": "Ru(0001)", "about": "Part of a network of reactions for the thermal atomic layer deposition of Ru on itself. The slab was cut from the crystal at rev-vdW-DF2's lattice (a = 2.711, c = 4.276 Å), and is 6.4 Å thick, with its lowest 50% of atoms held. In rev-vdW-DF2's tests of this slab with Cl, CO and an adatom, a finer k-mesh than the energies' moved an energy of adsorption by up to 0.01 eV (0.5%), a wider cell (where the site was the same) by 0.01 eV (0.6%), and more held layers by 0.07 eV (3.3%), where the percentages are of those energies' mean size.", "method": "Plane-wave PAW DFT in our DFT code. rev-vdW-DF2 made the structures and vibrations, from starts that learned potentials proposed, and r²SCAN+rVV10, optB88-vdW and RPBE are single points on those structures. optB88-vdW is close kin to rev-vdW-DF2, so their agreement shows little. RPBE has no dispersion, so it binds large fragments too weakly, to the slab and to each other. A star marks what is adsorbed. Energies are electronic, with no zero-point energy unless they say so. PET-MAD ran with D3 dispersion. The slab is Ru100, with its lowest 50 atoms held, in a cell of 1.59 nm² by 25 Å, with a dipole correction. Its k-mesh is 2×2 shifted for structures and 3×3 shifted for energies, which are extrapolated from a Gaussian smearing of 0.2 eV. Each energy had a search for lower electronic states. rev-vdW-DF2's also tested for a magnet, and the other methods have spin only where it found one. In a bond or a structure the slab's atoms are marked (s) and the layer's (l), and z is from the slab's highest atom under the layer alone. Atoms count as bonded within 1.22 times the sum of their covalent radii plus 0.1 Å, and hollows of different stacking aren't told apart. Wavenumbers are with the slab held still, so by the reduced mass the stretch of a bond to one of its atoms is too low, by up to about half where that atom is much the lighter. The layer is held still too, so the stretch of a heavy atom's bond to one of its light atoms can be several times too low. The layer's copies are spectators, and whatever the equation names is added to them. Every structure has that same count, which stay whole on the slab but are arranged anew, and its energy is taken against the layer alone, as its own search arranged it, which needn't be the lowest way. What is added can squeeze the spectators into the rest of a small cell, which can cost more than on a wide face at this coverage. Only a metal atom that is added, bare or in a complex, may bond to spectators, and not if one of its ligands is their like. Any other bond to one counts as another species, and so as another step. Whether such a layer would form, or last at a process's temperature, isn't tested here. Each reactant and product is at its lowest found, in a cell of its own with the whole layer. But Ru(CH3)Cp(CO)2* was sought by landing the free molecule, so a lower form may lie behind a barrier. A path may pass through such a form, and the values still count from the given one.", "the_layer_alone_in_rev-vdW-DF2": {"copies_by_their_bonds": {"H to 3 Ru": 16}}, "search": "The learned potential PET-MAD began 18 scans and 40 guesses with the bonds half made, tried tops in 64 further arrangements of the spectators, and refined the lowest. A further search put DFT's top on the clean face among the spectators. DFT tried only the lowest few paths, and a lower one may exist. Moves between sites, of the spectators too, are taken to be faster than the step.", "known_errors": ["Against 15 barriers of small molecules on Ru, Rh, Ir and NiAl, derived from measurements (three are those of functionals that match molecular beams, one of them RPBE), the mean absolute error was 0.41 eV (46% of the mean size) in rev-vdW-DF2, 0.50 (55%) in r²SCAN+rVV10, 0.35 (39%) in optB88-vdW and 0.16 (18%) in RPBE. On average rev-vdW-DF2 put the 7 from the gas 0.56 eV (77%) too low, the 5 splittings on the surface 0.29 eV (31%) too low and the 3 recombinations 0.28 eV (22%) too high. In rev-vdW-DF2, 29 differences between them of over 0.2 eV (0.87 on average) were 58% off, and 86% had the right sign. So rev-vdW-DF2 missed our pass mark (0.2 eV and 25%, with differences under 50% off and 85% right in sign). RPBE met it. Trends between faces are barely tested. No measured case had a halogen, a precursor or a large ligand, or was on Mo or a silicide.", "In all 26 whole reactions that were checked against tabulated enthalpies (of metal halides, carbonyls and RuO₄), all four methods put the way from the gaseous precursor to the film too far uphill, by a mean 1.6 to 1.9 eV a molecule (47% to 57% of the mean size). Their spread doesn't show this error, and how it's shared among the steps is unknown.", "That check is of clean faces. Among spectators only two values were checked, water's binding among O on Ru and CO's barrier to burning among O on Rh (with 0.44 of a layer, against the measured 0.5), and the mean absolute error was 0.18 eV (20% of the mean size) in rev-vdW-DF2, 0.33 (37%) in r²SCAN+rVV10, 0.18 (21%) in optB88-vdW and 0.27 (30%) in RPBE. These are too few for a pass.", "A lower arrangement may exist. A fragment that is no step's reactant has seldom had such a start.", "Of 161 random states and tops on covered faces, a search twice as long from another seed found one lower by over 0.1 eV for 29 (18%), by 1.12 eV at most, and only a higher one for 25. It found one for 1 of the 2 that had none.", "In 14 random cases with no spin in the narrower cells, VASP's r²SCAN+rVV10 gave the saddles' heights over their two ends within 0.008 eV of this program's on average (1.0% of their mean size), and 0.04 eV at worst."], "outcome": "The top is a saddle that was converged on DFT's forces, with a negative curvature along its mode. DFT relaxations from its two sides gave the structures before and after it. Those could stop at 0.05 eV/Å, so either may be a shelf and no true minimum.", "top_above_the_reactants_eV": {"covered": {"rev-vdW-DF2": 0.51, "r²SCAN+rVV10": 0.48, "optB88-vdW": 0.62, "RPBE": 0.62, "range": "0.14 eV, 25% of their mean size (0.14 eV without RPBE)"}, "clean": {"rev-vdW-DF2": 0.31, "r²SCAN+rVV10": 0.25, "optB88-vdW": 0.4, "RPBE": 0.4}}, "top_above_the_free_molecule_eV": {"covered": {"rev-vdW-DF2": -2.0, "r²SCAN+rVV10": -2.49, "optB88-vdW": -1.72, "RPBE": 0.57, "range": "3.06 eV, 181% of their mean size (0.77 eV without RPBE)", "signs": "differ, but only by RPBE's"}, "clean": {"rev-vdW-DF2": -2.52, "r²SCAN+rVV10": -3.08, "optB88-vdW": -2.24, "RPBE": -0.02}}, "rise_of_the_top_from_the_clean_face_eV": {"rev-vdW-DF2": 0.52, "r²SCAN+rVV10": 0.59, "optB88-vdW": 0.52, "RPBE": 0.59, "range": "0.07 eV, 13% of their mean size (0.07 eV without RPBE)", "signs": "agree"}, "entrance": "PET-MAD pressed the molecule through the layer onto the slab and lifted it off in several ways, and DFT relaxed only the highest point of the lowest one or two, with the height of its centre held and springs that keep its bonds from stretching far, which can raise it. A point whose layer then moved by over 0.8 Å is passed over, so the easiest way in may be lower. It lay 2.0 Å from the slab, and at -0.58 eV against the free molecule in rev-vdW-DF2. So no clear barrier over the gas was seen, but the potential may hide one further in. The layer moved by up to 0.3 Å in that relaxation, so a point further in may lie higher.", "rates": {"about": "By transition-state theory, at kT/h over the highest in free energy of the top and the two sides, with no tunnelling, diffusion or count of equivalent paths. Where two fragments meet, a constant is per site, and is to be multiplied by both coverages. The adsorbate's atoms vibrate harmonically on a rigid slab, with imaginary modes and those under 50 cm⁻¹ raised to that, which understates the entropy of what is loosely bound. They leave out the layer's own vibrations and the entropy of its arrangements. The products apart have no energy here, so no rise to them is counted.", "°C": [200, 300, 400], "forward": {"rev-vdW-DF2_zero_point_change_to_the_top_eV": -0.18, "rev-vdW-DF2_prefactor_over_the_top_at_300_°C_per_s": "4.2e+12", "log10_rate_constant_per_s": {"rev-vdW-DF2": [9.0, 9.7, 10.2], "r²SCAN+rVV10": [9.3, 10.0, 10.4], "optB88-vdW": [7.8, 8.7, 9.3], "RPBE": [7.9, 8.8, 9.4], "range": [1.5, 1.3, 1.1], "range_without_RPBE": [1.5, 1.3, 1.1]}}, "from_the_gas": {"about": "Of an ideal gas that is trapped at every collision, and then either leaves or takes this step, on 15 sites a nm². It assumes a free way to where the path begins, which may be a ready hole in the layer, so the real chance may be orders of magnitude lower.", "collisions_per_site_and_s_at_10_Pa": [5200.0, 4800.0, 4400.0], "log10_chance_per_collision_if_the_way_in_is_free": {"rev-vdW-DF2": [0.0, 0.0, 0.0], "r²SCAN+rVV10": [0.0, 0.0, 0.0], "optB88-vdW": [0.0, 0.0, 0.0], "RPBE": [-11.6, -10.7, -10.0], "range": [11.6, 10.7, 10.0], "range_without_RPBE": [0.0, 0.0, 0.0]}}}, "in_rev-vdW-DF2": {"apart": {"Ru(CH3)Cp(CO)2*": "Ru to 3 Ru; C to 3 Ru (×2); O to 1 Ru (×2)", "H*": "H to 3 Ru"}, "along_the_path": {"before": {"eV_against_the_top_on_the_structures_mesh": -0.35, "parting_C2–H4_Å": 1.1, "bonded": "Ru to 3 Ru; C to 3 Ru (×2); O to 1 Ru (×2)"}, "top": {"eV_against_the_top_on_the_structures_mesh": 0.0, "parting_C2–H4_Å": 1.47, "bonded": "Ru to 3 Ru; C to 1 Ru; H to 1 Ru; C to 2 Ru; O to 1 Ru (×2); C to 3 Ru"}, "after": {"eV_against_the_top_on_the_structures_mesh": -0.56, "parting_C2–H4_Å": 2.78, "bonded": "Ru to 3 Ru; C to 1 Ru; H to 3 Ru; C to 2 Ru; O to 1 Ru (×2); C to 3 Ru"}}, "at_the_top": {"bonds_to_the_slab_Å": {"Ru1–Ru(s)": [2.7, 2.8, 2.81], "C2–Ru(s)": [2.19], "H4–Ru(s)": [1.82], "C16–Ru(s)": [1.99, 2.22], "O17–Ru(s)": [2.25], "C18–Ru(s)": [2.0, 2.19, 2.48], "O19–Ru(s)": [2.22]}, "own_bonds_Å": {"Ru1–C2": 2.13, "Ru1–C6": 2.31, "Ru1–C8": 2.27, "C6–C8": 1.43, "Ru1–C10": 2.22, "C8–C10": 1.43, "Ru1–C12": 2.24, "C10–C12": 1.44, "Ru1–C14": 2.29, "C6–C14": 1.43, "C12–C14": 1.43, "Ru1–C16": 2.07, "C16–O17": 1.24, "Ru1–C18": 2.06, "C18–O19": 1.25}, "bader_charge_e": -0.87, "bader_charges_e": {"Ru1": 0.68, "C2": -0.31, "C6": -0.09, "C8": -0.09, "C10": -0.09, "C12": -0.09, "C14": -0.08, "C16": 0.45, "O17": -1.08, "C18": 0.42, "O19": -1.07}, "work_function_eV": {"the_layer_alone": 5.28, "with_it": 4.33}, "wavenumbers_cm-1": "665i 49 66 71 76 121 143 159 169 259 280 288 303 318 331 339 361 376 394 402 415 512 557 573 577 586 788 803 813 815 824 841 900 910 960 993 999 1018 1045 1047 1107 1245 1296 1337 1342 1367 1406 1411 1434 1455 2962 3052 3133 3139 3147 3150 3160", "to_the_nearest_spectators_Å": ["H7–H(l) 2.67", "O17–H(l) 2.98", "Ru1–H(l) 3.06"], "structure_Å": "Ru1 0.00 0.00 2.36; C2 1.82 1.12 2.34; H3 1.68 2.13 2.75; H4 2.73 1.52 1.25; H5 2.62 0.56 2.85; C6 -1.78 -0.88 3.54; H7 -2.68 -1.25 3.06; C8 -0.60 -1.64 3.82; H9 -0.45 -2.69 3.57; C10 0.36 -0.77 4.42; H11 1.36 -1.04 4.74; C12 -0.24 0.54 4.52; H13 0.23 1.43 4.93; C14 -1.55 0.46 3.98; H15 -2.25 1.28 3.88; C16 -0.60 1.81 1.56; O17 -0.50 2.92 2.12; C18 1.36 -1.31 1.55; O19 2.36 -1.80 2.11; Ru(s) 0.06 -1.61 0.05; Ru(s) -1.35 0.79 0.03; Ru(s) 1.44 0.78 0.21; Ru(s) 0.04 3.18 -0.05; Ru(s) 2.82 -1.63 -0.05; H(l) -4.02 -2.35 1.03; H(l) -2.64 4.67 1.02; H(l) -1.32 -2.41 1.01"}}, "doubts": ["Some of these results are doubtful; see the notes after them."], "notes_on_the_results": {"doubts": ["On PET-MAD 16 of 112 starts of Ru(CH3)Cp(CO)2* on the clean face broke up, so it may split as it lands. Its state is only the lowest that stayed whole."]}, "run_times": ["a search for a fragment's layers with the learned potential PET-MAD (138 atoms): 2,236 s on 16 vCPUs (AMD EPYC).", "anneals by molecular dynamics, and relaxations with a learned potential, and not DFT (116 atoms): 110 s on one shared H100.", "relaxations with a learned potential, and not DFT (116 atoms): 1 s on one shared H100.", "rev-vdW-DF2 relaxation of a slab in our DFT code, 5 runs (116 atoms): 65 to 191 s each on 16 vCPUs (AMD EPYC, Intel Xeon).", "rev-vdW-DF2 single point on a slab in our DFT code, with a search for lower electronic states, 4 runs (116 to 135 atoms): 39 to 969 s each on 16 vCPUs (AMD EPYC, Intel Xeon).", "a search for a fragment's poses with the learned potential PET-MAD (119 atoms): 1,992 s on 16 vCPUs (Intel Xeon).", "a search for a step's saddles with the learned potential PET-MAD, 3 runs (119 to 135 atoms): 439 to 1,315 s each on 16 vCPUs (AMD EPYC, Intel Xeon).", "a search for a fragment's poses among spectators with the learned potential PET-MAD (135 atoms): 1,352 s on 16 vCPUs (Intel Xeon).", "rev-vdW-DF2 search for a saddle and its ends in our DFT code, with the learned potential PET-MAD choosing the steps, 3 runs (135 atoms): 2,749 to 3,955 s each on 16 vCPUs (AMD EPYC, Intel Xeon).", "r²SCAN+rVV10 single point on a slab in our DFT code, with a search for lower electronic states, 2 runs (116 to 135 atoms): 365 to 481 s each on 16 vCPUs (AMD EPYC).", "optB88-vdW single point on a slab in our DFT code, with a search for lower electronic states, 2 runs (116 to 135 atoms): 90 to 130 s each on 16 vCPUs (AMD EPYC).", "RPBE single point on a slab in our DFT code, with a search for lower electronic states, 2 runs (116 to 135 atoms): 61 to 94 s each on 16 vCPUs (AMD EPYC).", "rev-vdW-DF2 force constants of an adsorbate by finite differences in our DFT code, 4 runs (135 atoms): 782 to 2,403 s each on 16 vCPUs (AMD EPYC, Intel Xeon)."]}